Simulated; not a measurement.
{"formula": "Sb2S3", "space_group": "P-1", "property": "point defect", "of": {"defect": "Mg on Sb's site", "site": ["Sb", "2i", 0.3882, 0.3664, 0.8343]}, "method": {"name": "r²SCAN+rVV10 supercell at one k-point, searched from several starting structures in PBEsol, corrected for its size, and set against HSE06's band edges", "program": "VASP 6.6.1, with our DFT code for the band edges and the permittivity, and pydefect 0.10.1 for the correction", "known_error": "Twenty-four acceptors' levels were 0.26 eV from measured ones on average, and mostly too deep; formation energies were 0.5 eV off for Schottky and Frenkel pairs, nearly all in halides, and a like calculation of neutral oxygen vacancies was 0.8 eV off."}, "notes": ["This Mg has no valence electron left to give once the defect's charge is −1, so at +1 the further holes are on the host's atoms. Only the nearest neighbours are listed, so longer bonds may be left out. HSE06 often makes so wide a gap too narrow, by a few tenths of an eV or, in the widest, by over 2 eV, so levels may lie further from one edge or both than is given, and one just inside the true gap may be missed. The edges' error also passes into the formation energies of charged states, and of those with a shallow or localised carrier.", "The remaining notes are on the crystal's structure and ground state.", "The gap in r²SCAN+rVV10 is typically 20 to 30% too narrow, by our tests."], "caution": "Some of these results are doubtful; see the notes after them.", "structure": {"cell": {"a": 6.211, "b": 8.804, "c": 10.501, "alpha": 100.19, "beta": 97.85, "gamma": 89.09}, "sites": [["Sb", "2i", 0.0624, 0.1378, 0.1507], ["Sb", "2i", 0.1632, 0.8184, 0.3454], ["Sb", "2i", 0.42, 0.6965, 0.6632], ["Sb", "2i", 0.3882, 0.3664, 0.8343], ["S", "2i", 0.0593, 0.0904, 0.3766], ["S", "2i", 0.0383, 0.27, 0.8752], ["S", "2i", 0.2321, 0.394, 0.2366], ["S", "2i", 0.2777, 0.4308, 0.6141], ["S", "2i", 0.3106, 0.7678, 0.8841], ["S", "2i", 0.4879, 0.892, 0.2608]], "relaxed_in": "r²SCAN+rVV10", "starting_structure": "a guess, made by putting other elements into another crystal's structure, and relaxing or resizing it with learned potentials"}, "values": {"host_band_gap_eV": 2.44, "stable_charges": [1, -1], "transition_levels": [{"charges": "+1/-1", "above_valence_band_eV": 0.83, "below_conduction_band_eV": 1.61}], "formation_energy_with_fermi_level_at_valence_band_top_eV": {"+1": 0.97, "-1": 2.62}, "formation_energy_with_fermi_level_in_mid_gap_eV": 1.4, "growth_for_these_energies": {"favours_the_defect": "most", "chemical_potentials_from_elements_at_0_K_eV": {"Mg": -3.38, "Sb": -0.47}, "in_equilibrium_with": ["solid SbS₂ (structure by analogy)", "solid MgSb₂S₄ (structure by analogy)"]}}, "ground_state": {"method": "r²SCAN+rVV10", "program": "our DFT code", "energy_above_hull_meV_per_atom": 39, "magnetic_order": "none"}, "notes_on_the_results": {"notes": ["Charges from +1 to −1 were calculated, in a supercell of 60 atoms whose images lie 10.9 Å apart. There, at one mean-value k-point, away from Γ, VASP relaxed eleven defect structures with PBEsol, and then, with r²SCAN+rVV10, the best at each charge that the defect held. A relaxation stops, often at its first step in the second functional, once it is predicted to gain under 4 meV more in the first or 8 meV in the second, and that gain is counted. One that runs out of steps may have up to 50 meV left. The size correction (after Kumagai and Oba) uses a static permittivity of 8.0 to 12.2 by axis. Of two sites it is on the one that is lowest at a charge of −1, by 0.04 eV in PBEsol. Its other charges were started only there, and on another site its levels may differ. Of the four sites that Sb has, only three were calculated.", "Aligned by the mean electrostatic potential, HSE06's valence-band top lies 0.32 eV below r²SCAN+rVV10's, and its conduction-band bottom 0.18 eV above r²SCAN+rVV10's, whose gap is 1.94 eV with the supercell's settings. These values leave out spin–orbit coupling, which narrows the ground state's gap by 0.03 eV. Unless it is said below, a deep level stays put while those edges move, so its depth changes by that edge's shift.", "The level (+1/−1) takes more than one electron at once (negative U), and there the charge 0 lies 0.22 eV higher with its hole self-trapped (and its self-interaction taken out).", "At a charge of −1, it has 4 S at 2.43 to 2.79 Å, where Sb had 3 S at 2.47 Å, and lies 0.7 Å off the site. At a charge of +1, it has 4 S at 2.36 to 2.71 Å, where Sb had 3 S at 2.47 Å, and lies 1.3 Å off the site, and one S atom has moved 1.5 Å towards the defect's site, and two S have formed a bond of 2.07 Å.", "The following capture's numbers are only for information, and aren't settled, since one of its two states is never stable. At a charge of 0 the defect can capture an electron from the conduction-band bottom, which frees 1.83 eV. The atoms then move, by 5.9 amu^½ Å in mass-weighted distance, and give 0.71 eV to phonons, so the emission peaks at 1.12 eV. Of that relaxation, 0.10 eV is the correction for the cell's size, mostly for the ions' polarisation beyond it. The motion and its forces are only those within the cell. By the forces that set off that motion, the phonons' mean energy is 24 meV, and so the Huang–Rhys factor is 30. That makes the band 0.31 eV wide at half its height in the cold, and 0.47 eV at 300 K. The two states' parabolas cross 0.44 eV up, which is the classical barrier to capture without light. Any error in HSE06's gap passes into these energies. This capture is at the level (0/−1), 0.61 eV above the valence-band top and 1.83 eV below the conduction-band bottom. That isn't among the levels above, since the state at a charge of 0 misses being stable by 0.22 eV where it comes nearest. In that state the hole traps itself. It is shared by two S, which close from 3.81 to 3.07 Å and hold 46% and 31% of its orbital.", "At a charge of +1 at least one starting structure didn't settle, or rearranged the whole cell, and is left out. It didn't settle on every site, so a lower one may have been missed.", "With the Fermi level at the valence-band top, the formation energy is 2.01 eV at a charge of 0. By these runs that charge is never stable.", "The remaining notes are on the crystal's structure and ground state.", "The crystal lies 39 meV per atom above another structure of this formula, one from the Materials Project in space group Pnma, whose strongest bonds, judged by their lengths, form chains."]}, "run_times": {"this_property": ["Our DFT code, r²SCAN single point (20 atoms, 24 k-points): 18 s on 4 vCPUs (AMD EPYC).", "Our DFT code, r²SCAN single point (20 atoms, 72 k-points): 14 s on 16 vCPUs (AMD EPYC).", "Our DFT code, r²SCAN single point with band energies, 3 runs (20 atoms, 24 k-points): from 9 s (bands at 15 k-points) to 14 s (bands at 45 k-points) on 16 vCPUs (AMD EPYC), summing to 36 s.", "Our DFT code, HSE06 single point with band energies (20 atoms, 24 k-points, bands at 4 k-points): 4.2 min on 32 vCPUs (AMD EPYC).", "Our DFT code, r²SCAN single point with band energies (20 atoms, 40 k-points, bands at 4 k-points): 11 s on 16 vCPUs (AMD EPYC).", "Our DFT code, r²SCAN DFPT Γ-point phonons, permittivity and Born charges with their ground state (20 atoms, 36 k-points, further k-points of its own for the field's response): 2.2 min on 16 vCPUs (AMD EPYC).", "pydefect, finite-size charge corrections, 18 runs: 2 to 4 s each on 4 vCPUs, summing to 46 s.", "Its runs, timed or not, include those on the perfect crystal, and any on an element, but not those behind its hull of competing phases."]}}